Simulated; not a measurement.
{"material": "Ge/GaAs on ZnSe(110)", "family": "junctions between semiconductors of different families", "design": {"substrate": "ZnSe", "face": "110", "first": "Ge", "second": "GaAs"}, "junction": "Ge/GaAs on ZnSe(110)", "substrate": "ZnSe", "face": "110", "method": "VASP. Each layer is strained to the substrate's lattice and relaxed in r²SCAN+rVV10. Its band edges are HSE06's, plus the shift that spin–orbit coupling gives the valence edge in r²SCAN. A superlattice of the two, relaxed in r²SCAN, lines them up. An alloy's conduction edge is the centre of its lowest unfolded valley.", "check_against_measurements": {"summary": "Against 14 measured junctions between families, the barrier for holes missed by 0.38 eV on average and by up to 0.75. Ten have germanium or its tin alloy as one side, six of them from one laboratory, and all ten steps came out too large in size. Only two join a III–V to a II–VI, and both came out about 0.2 eV too small. The other two, with silicon and copper chloride, came out 0.6 eV too small, and silicon-rich layers were left out of these rules after that was seen. Ten were measured on (001), where the offset depends on the interface's make-up, and all were calculated on (110). Barriers for electrons missed by 0.34 on average, their changes were no better than predicting none, and the gaps weren't scored.", "properties": {"barrier for holes": {"bar": "missed, with values 0.38 eV off on average against a bar of 0.34, though its error in a change is 0.17 where predicting no change has 0.49", "least_change_taken_as_resolved": "0.65 eV"}}, "failed": {"barrier for electrons": "an error in a change of 0.34 eV, against a bar of 0.17 and 0.33 for predicting no change"}}, "limits": "The atoms are at rest and the interfaces abrupt. Each layer is taken as coherent and uniform, whether or not it could be grown so. This method's gaps are mostly too small, by up to about 0.3 eV in cubic III–V compounds, 0.5 in cubic II–VI ones and 0.9 in ZnO, so it can close a narrow gap that is really open. Real interfaces between families mix and dope each other, which is left out.", "definition": "A barrier is the step in energy that a carrier meets in passing from the first layer into the second, as the mean of the superlattice's two interfaces. For electrons it is the second layer's conduction edge less the first's, and for holes the first layer's valence edge less the second's.", "barriers_eV": {"HSE06": {"electrons": 0.015, "holes": 0.595}, "HSE06 with spin–orbit coupling": {"electrons": 0.015, "holes": 0.583}}, "alignment_as_calculated": "of type I, with both carriers in the first layer, though its smaller barrier is near enough to zero for the method's error to change the type", "first_layer": {"material": "Ge", "cell": "four atoms", "unstrained_a_by_Vegards_law_A": 5.65, "mean_strain_in_plane_percent": -0.05, "strain_along_growth_axis_percent": 0.03, "mean_tensile_stress_in_plane_GPa": -0.1, "mean_bond_lengths_A": {"Ge–Ge": 2.446}, "band_gap_eV": {"HSE06": 0.808, "HSE06 with spin–orbit coupling": 0.713}, "HSE06_valleys_above_conduction_edge_eV": {"L": [0.01, 0.01, 0.0, 0.0], "Γ": [0.09], "Δ": [0.24, 0.24, 0.23], "X": [0.44, 0.44, 0.43]}, "r2SCAN_splitting_of_top_two_valence_bands_eV": 0.003, "structure_before_relaxing": {"cell_A": [[3.993, 0.0, 0.0], [0.0, 5.647, 0.0], [0.0, 0.0, 3.996]], "symbols": ["Ge", "Ge", "Ge", "Ge"], "positions_A": [[0.0, 0.0, 0.999], [0.0, 1.412, 2.997], [1.997, 2.824, 2.997], [1.997, 4.235, 0.999]]}, "structure_after_relaxing": {"cell_A": [[3.993, 0.0, 0.0], [0.0, 5.647, 0.0], [0.0, 0.0, 3.996]], "symbols": ["Ge", "Ge", "Ge", "Ge"], "positions_A": [[0.0, 0.0, 0.999], [0.0, 1.412, 2.997], [1.997, 2.824, 2.997], [1.997, 4.235, 0.999]]}}, "second_layer": {"material": "GaAs", "cell": "four atoms", "unstrained_a_by_Vegards_law_A": 5.651, "mean_strain_in_plane_percent": -0.07, "strain_along_growth_axis_percent": 0.04, "mean_tensile_stress_in_plane_GPa": -0.1, "mean_bond_lengths_A": {"Ga–As": 2.446}, "band_gap_eV": {"HSE06": 1.419, "HSE06 with spin–orbit coupling": 1.311}, "HSE06_valleys_above_conduction_edge_eV": {"Γ": [0.0], "L": [0.35, 0.35, 0.34, 0.34], "Δ": [0.61, 0.61, 0.61], "X": [0.64, 0.64, 0.64]}, "r2SCAN_splitting_of_top_two_valence_bands_eV": 0.003, "structure_before_relaxing": {"cell_A": [[3.993, 0.0, 0.0], [0.0, 5.647, 0.0], [0.0, 0.0, 3.998]], "symbols": ["Ga", "As", "Ga", "As"], "positions_A": [[0.0, 0.0, 0.999], [0.0, 1.412, 2.998], [1.997, 2.824, 2.998], [1.997, 4.235, 0.999]]}, "structure_after_relaxing": {"cell_A": [[3.993, 0.0, 0.0], [0.0, 5.647, 0.0], [0.0, 0.0, 3.998]], "symbols": ["Ga", "As", "Ga", "As"], "positions_A": [[0.0, 0.0, 0.999], [0.0, 1.412, 2.998], [1.997, 2.824, 2.998], [1.997, 4.235, 0.999]]}}, "superlattice_before_relaxing": {"cell_A": [[3.993, 0.0, 0.0], [0.0, 5.647, 0.0], [0.0, 0.0, 31.976]], "symbols": ["Ge", "Ge", "Ge", "Ge", "Ge", "Ge", "Ge", "Ge", "Ge", "Ge", "Ge", "Ge", "Ge", "Ge", "Ge", "Ge", "Ga", "As", "Ga", "As", "Ga", "As", "Ga", "As", "Ga", "As", "Ga", "As", "Ga", "As", "Ga", "As"], "positions_A": [[3.993, 0.0, 0.999], [3.993, 1.412, 2.997], [1.997, 2.824, 2.997], [1.997, 4.235, 0.999], [3.993, 0.0, 4.996], [3.993, 1.412, 6.994], [1.997, 2.824, 6.994], [1.997, 4.235, 4.996], [3.993, 0.0, 8.992], [3.993, 1.412, 10.99], [1.997, 2.824, 10.99], [1.997, 4.235, 8.992], [3.993, 0.0, 12.988], [3.993, 1.412, 14.987], [1.997, 2.824, 14.987], [1.997, 4.235, 12.988], [3.993, 0.0, 16.985], [3.993, 1.412, 18.984], [1.997, 2.824, 18.984], [1.997, 4.235, 16.985], [3.993, 0.0, 20.983], [3.993, 1.412, 22.981], [1.997, 2.824, 22.981], [1.997, 4.235, 20.983], [3.993, 0.0, 24.98], [3.993, 1.412, 26.979], [1.997, 2.824, 26.979], [1.997, 4.235, 24.98], [3.993, 0.0, 28.978], [3.993, 1.412, 30.977], [1.997, 2.824, 30.977], [1.997, 4.235, 28.978]]}, "superlattice_after_relaxing": {"cell_A": [[3.993, 0.0, 0.0], [0.0, 5.647, 0.0], [0.0, 0.0, 31.976]], "symbols": ["Ge", "Ge", "Ge", "Ge", "Ge", "Ge", "Ge", "Ge", "Ge", "Ge", "Ge", "Ge", "Ge", "Ge", "Ge", "Ge", "Ga", "As", "Ga", "As", "Ga", "As", "Ga", "As", "Ga", "As", "Ga", "As", "Ga", "As", "Ga", "As"], "positions_A": [[3.993, 0.024, 1.028], [3.993, 1.497, 2.988], [1.997, 2.91, 3.001], [1.997, 4.262, 0.969], [3.993, 0.075, 4.985], [3.993, 1.484, 6.987], [1.997, 2.897, 7.0], [1.997, 4.309, 5.003], [3.993, 0.074, 8.986], [3.993, 1.485, 10.984], [1.997, 2.898, 11.001], [1.997, 4.308, 9.0], [3.993, 0.087, 12.985], [3.993, 1.438, 15.018], [1.997, 2.848, 14.958], [1.997, 4.321, 12.998], [3.993, -0.023, 16.962], [3.993, 1.329, 19.002], [1.997, 2.738, 18.989], [1.997, 4.193, 17.01], [3.993, -0.073, 20.997], [3.993, 1.342, 22.99], [1.996, 2.753, 22.977], [1.997, 4.163, 20.979], [3.993, -0.071, 24.984], [3.993, 1.34, 26.981], [1.996, 2.751, 26.963], [1.996, 4.165, 24.971], [3.993, -0.085, 28.972], [3.993, 1.369, 30.952], [1.997, 2.801, 31.0], [1.996, 4.152, 28.96]]}, "run_times": ["r²SCAN+rVV10 relaxation of a strained layer in VASP, 2 runs (4 atoms): 59 to 92 s each on 16 vCPUs (AMD EPYC, Intel Xeon).", "r²SCAN and HSE06 levels of a strained layer in VASP, 2 runs (4 atoms): 213 to 248 s each on 16 vCPUs (AMD EPYC).", "r²SCAN levels of a strained layer, without and with spin–orbit coupling, in VASP, 2 runs (4 atoms): 33 to 56 s each on 16 vCPUs (AMD EPYC, Intel Xeon).", "r²SCAN relaxation of the superlattice in VASP (32 atoms): 831 s on 16 vCPUs (AMD EPYC)."]}